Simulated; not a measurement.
{"formula": "Cu2AlBS4", "space_group": "I-4", "property": "point defect", "of": {"defect": "S vacancy"}, "method": {"name": "HSE06 supercell at one k-point, with the atoms held where r²SCAN left them after a search in PBEsol, and corrected for its size", "program": "VASP 6.6.1, with our DFT code for the band gap and the permittivities, and pydefect 0.10.1 for the correction", "known_error": "Seven anion vacancies' levels were 0.5 eV from measured ones on average."}, "notes": ["VASP then ran HSE06 on six of the defect's structures and on the perfect cell, with the atoms held. Those are the states that were stable in r²SCAN or might become so, and the hybrid hasn't tested any other charge. The valence-band top is the perfect cell's highest level, moved by r²SCAN's step from its k-point to the true top, and the gap of 3.0 eV is HSE06's by our DFT code.", "Only the nearest neighbours are listed, so longer bonds may be left out.", "The remaining notes are on the crystal's structure and ground state.", "r²SCAN puts Cu's and Ag's filled d levels too high, so such a compound's gap is typically 0.6 to 1.1 eV too narrow, and can close."], "caution": "Some of these results are doubtful; see the notes after them.", "structure": {"cell": {"a": 5.122, "c": 9.85}, "sites": [["Cu", "2a", 0, 0, 0], ["Cu", "2c", 0, 0.5, 0.25], ["Al", "2b", 0, 0, 0.5], ["B", "2d", 0, 0.5, 0.75], ["S", "8g", 0.2192, 0.2794, 0.6362]], "relaxed_in": "r²SCAN", "starting_structure": "a calculated one, made by putting other elements into a structure from the Materials Project or the Crystallography Open Database and relaxing it with the learned potential PET-OMat"}, "values": {"host_band_gap_eV": 3.0, "stable_charges": [2, 0, -1, -2], "transition_levels": [{"charges": "+2/0", "above_valence_band_eV": 0.7, "below_conduction_band_eV": 2.3}, {"charges": "0/-1", "above_valence_band_eV": 2.29, "below_conduction_band_eV": 0.72}, {"charges": "-1/-2", "above_valence_band_eV": 2.76, "below_conduction_band_eV": 0.24}]}, "ground_state": {"method": "r²SCAN", "program": "our DFT code", "energy_above_hull_meV_per_atom": 12, "magnetic_order": "none"}, "notes_on_the_results": {"notes": ["Charges from +2 to −4 were calculated, in a supercell of 48 atoms whose images lie 9.5 Å apart. There, at one mean-value k-point, away from Γ, VASP relaxed 21 defect structures with PBEsol, and then, with r²SCAN, the best at each charge that the defect held. A relaxation stops, often at its first step in the second functional, once it is predicted to gain under 4 meV more in the first or 8 meV in the second, and that gain is counted. One that runs out of steps may have up to 50 meV left. The size correction (after Kumagai and Oba) uses a static permittivity of 8.5.", "As the Fermi level rises through the gap, the defect's charge goes from +2 to 0, then −1, then −2. (+2/0) lies 0.70 eV above the valence-band top and 2.30 eV below the conduction-band bottom. It takes more than one electron at once (negative U), and there the charge +1 lies 0.79 eV higher. (0/−1) lies 2.29 eV above the valence-band top and 0.72 eV below the conduction-band bottom. (−1/−2) lies 2.76 eV above the valence-band top and 0.24 eV below the conduction-band bottom.", "Counting from the valence-band top, the study from r²SCAN's energies, in the same gap, has (+2/0) at 0.72 eV; (0/−1) at 2.31 eV; (−1/−2) at 2.77 eV.", "At a charge of +2, one Al atom nearby moves 1.0 Å away from the site, and then has 3 S at 2.20 Å and 1 Cu at 2.66 Å. At a charge of 0, its nearest B (at first 1.95 Å away) moves about 0.5 Å outwards, its nearest Al (at first 2.26 Å away) moves about 0.45 Å inwards, and its 2 nearest Cu (at first 2.27 to 2.32 Å away) move about 0.55 Å inwards. At a charge of −1, with one unpaired electron and 63% of the atoms' spin on one B, its nearest B (at first 1.95 Å away) moves about 0.25 Å outwards, its nearest Al (at first 2.26 Å away) moves about 0.5 Å inwards, and its 2 nearest Cu (at first 2.27 to 2.32 Å away) move about 0.6 Å inwards. At a charge of −2, one Al atom nearby moves 1.4 Å towards the site, and then has 1 B at 2.22 Å, 2 Cu at 2.44 Å and 1 S at 2.48 Å.", "That near the conduction-band bottom, and at so high a charge, (−1/−2) may not lie in the gap at all, given the error of the correction for the cell's size.", "HSE06 often makes so wide a gap too narrow, by a few tenths of an eV or, in the widest, by over 2 eV, so levels may lie further from one edge or both than is given, and one just inside the true gap may be missed."]}, "run_times": {"this_property": ["Our DFT code, r²SCAN single point (8 atoms, 75 k-points): 6 s on 4 vCPUs (AMD EPYC).", "Our DFT code, HSE06 single point with band energies (8 atoms, 75 k-points, bands at 4 k-points): 32 s on 16 vCPUs (AMD EPYC).", "Our DFT code, r²SCAN single point with band energies (8 atoms, 128 k-points, bands at 4 k-points): 6 s on 4 vCPUs (AMD EPYC).", "Our DFT code, r²SCAN DFPT Γ-point phonons, permittivity and Born charges with their ground state (8 atoms, 128 k-points, further k-points of its own for the field's response): 17 s on 16 vCPUs (AMD EPYC).", "pydefect, finite-size charge corrections, 28 runs: 2 to 3 s each on 4 vCPUs (AMD EPYC), summing to 68 s.", "Its runs, timed or not, include those on the perfect crystal, and the semilocal search for the defect's structures."]}}